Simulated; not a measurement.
{"formula": "Ba5In2Bi", "space_group": "I4/mcm", "property": "plasma frequency and Fermi velocity", "method": {"name": "r²SCAN", "program": "The DFT code and BoltzTraP2 26.3.1", "known_error": "In our tests on 28 metals, its plasma frequencies missed the measured ones by 13% in the median and were mostly too high, most of all in the magnets Fe and FeSn, at 1.7 and 2.6 times the measured."}, "notes": ["BoltzTraP2 interpolated the bands from 84 irreducible k-points. The sums over the Fermi surface are at 300 K, without spin–orbit coupling. The plasma frequency is Drude's, unscreened. All electrons are taken to have one mean free path λ, which isn't calculated. Correlations that make electrons heavier are left out.", "These are the figures of the magnetic order that is given, and can change much with that order."], "caution": "The crystal's structure or ground state is in some doubt; see the notes after the results.", "values": {"plasma_frequency_eV": 1.68, "rms_fermi_velocity_1e5_m_per_s": 3.07, "resistivity_times_mean_free_path_1e-16_ohm_m2": 57.1, "lowest_plasma_frequency_eV": 1.12, "highest_plasma_frequency_eV": 1.89, "resistivity_times_mean_free_path_along_best_axis_1e-16_ohm_m2": 44.6, "resistivity_times_mean_free_path_along_worst_axis_1e-16_ohm_m2": 130, "spin_polarisation_of_current_percent": 9}, "structure": {"cell": {"a": 9.303, "c": 16.476}, "sites": [["Ba", "4c", 0, 0, 0], ["Ba", "16l", 0.1768, 0.6768, 0.1451], ["In", "8h", 0.3889, 0.8889, 0], ["Bi", "4a", 0, 0, 0.25]], "relaxed_in": "r²SCAN", "starting_structure": "a calculated one from the Alexandria database"}, "ground_state": {"method": "r²SCAN", "program": "dft", "energy_above_hull_meV_per_atom": 7, "magnetic_order": "ferromagnetic", "kind_of_order_is_decided_in_this_method": false}, "notes_on_the_results": {"notes": ["The plasma frequency is 1.89 eV in the ab plane and 1.12 along c, with a root mean square of 1.68.", "The resistivity times λ is 44.6 × 10⁻¹⁶ Ω m² in the ab plane and 130 along c, with a harmonic mean of 57.1.", "The mean plasma frequency is 1.24 eV for the majority spin and 1.13 eV for the minority spin, which add in squares. In these sums the two spins have 0.31 and 0.19 states per eV and atom, with root-mean-square velocities of 2.90 and 3.34 × 10⁵ m/s. With one relaxation time, the current's spin polarisation is 9%, in favour of the majority spin.", "The remaining notes are on the crystal's structure and ground state.", "The magnetic order is undecided, since the lowest states are too close to rank with confidence. DFT often gives a metal weak moments that the real one lacks, so this one's may not be real."]}, "run_times": {"this_property": ["r²SCAN single point with band energies, 5 runs (16 atoms, 147 k-points, spin-polarised): from 35 s (bands at 18 k-points) to 3.2 min (bands at 320 k-points) on 16 vCPUs (AMD EPYC), summing to 8.6 min.", "BoltzTraP2, band interpolation and Boltzmann transport, 3 runs (16 atoms, 15 bands): from 3 s (18 irreducible k-points) to 4 s (38 irreducible k-points) on 4 vCPUs (AMD EPYC), summing to 10 s.", "Together these used 2.3 vCPU-hours."]}}